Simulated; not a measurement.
{"material": "Hf₂Ga₃ on β-Ga₂O₃(100)", "family": "contacts to zinc oxide and gallium oxide", "design": {"semiconductor": "beta-Ga2O3", "face": "(100)", "contact": "Hf2Ga3"}, "name": "Hf₂Ga₃ on β-Ga₂O₃(100)", "semiconductor": "beta-Ga2O3", "semiconductor_face": "(100)", "contact": "Hf2Ga3", "contact_structure": "relaxed from COD 1522706", "contact_space_group": "Fdd2", "spin": "none, so any magnetic order is left out", "terminating_element": null, "segregated_element": null, "method": "Periodic cells of alternating semiconductor and contact, each with two interfaces and its own orientation of the contact, which takes the strain. The learned potential PET-MAD chose each cell's endings and arrangement. The DFT code then relaxed all but the semiconductor's middle in r²SCAN (PAW, 480 eV). A barrier joins r²SCAN's Fermi level to the bulk's HSE06 band edges through the electrostatic potential in that middle. It and the interface energy are means of the cell's two interfaces. The interface energy is against the bulk semiconductor and the strained contact, whose strain energy is the learned potential's, at the chemical potentials given, which are in the middle of any range that is left free, and against the pure element for any added atoms. That with no reservoir has each cell at the potentials that favour it least, of those that the two crystals allow. A relaxation has settled once its forces are under 0.12 eV/Å and the next step promises under 0.03 eV, or once they are under 0.35 eV/Å and two steps have gained under 0.03 eV.", "check_against_measurements": {"summary": "This method failed its comparison with measurements on such contacts. Against published electron barriers of 28 contacts on ZnO and β-Ga₂O₃, it was 0.57 eV off (root mean square), and 0.28 eV too low on average. The difference between two contacts was 0.75 eV off, which is worse than the 0.25 eV of predicting none, as it makes barriers vary with the metal far more than measured ones do. Compounds and interface energies are unchecked. That comparison came before the search was made to favour stoichiometric faces, and a rerun of most of its cases was still worse than predicting none. The calculated gaps of ZnO and β-Ga₂O₃ are only 2.50 and 4.19 eV, against a measured 3.35 (as quoted in Allen's thesis, University of Canterbury, 2008) and 4.88 (as quoted by Mock et al., Physical Review B 96, 245205, 2017), so hole barriers are probably too low. So these values are this method's, and aren't known to be a real contact's.", "properties": {}}, "notes": ["every interface is clean and at 0 K; the search lets the outer 3 to 4 Å of each crystal mix, which for a reactive metal can take up most or all of the contact, as that may be only 11 Å thick", "the search is short and can miss the lowest arrangement, and the barriers have no image lowering or band bending", "the k-mesh is shifted to leave out the zone's centre, so states at a band's very edge aren't sampled; a negative barrier means that the Fermi level lies in the band, and its size is rough", "in choosing the cells, any more or less O than a stoichiometric face has was priced at whichever end of the semiconductor's range of chemical potentials favours it least"], "caution": "Some of these results are doubtful; see the notes after them.", "electron_barrier_eV": 0.08, "hole_barrier_eV": 4.11, "hse06_band_gap_eV": 4.19, "interface_energy_J_per_m2": -0.26, "interface_energy_with_no_reservoir_J_per_m2": 0.39, "values_are": "means over the cells", "cells_without_a_result": 0, "barrier_standard_error_eV": 0.27, "barrier_standard_error_is": "from the 0.27 eV by which such a contact's cells usually scatter", "chemical_potentials_against_the_elements_eV": {"Ga": -0.47, "O": -3.17, "Hf": -0.7}, "cells": [{"contact_face": "(010)", "contact_strains_percent": [6.7, -2.7], "area_angstrom2": 52.9, "formula": "Ga81Hf25O79", "electron_barrier_eV": 0.08, "hole_barrier_eV": 4.11, "interface_energy_J_per_m2": -0.26, "rough_electron_barriers_at_the_semiconductors_upper_and_lower_faces_from_the_field_in_its_middle_eV": [0.2, -0.04], "k_mesh": [6, 4, 1], "largest_force_eV_per_angstrom": 0.055, "relaxation_settled": true, "thickest_mixed_layer_angstrom": 2.3, "contact_atoms": 55, "contact_atoms_over_3.6_angstrom_from_the_semiconductors": 34, "structure_from_the_learned_potential": {"lattice_angstrom": [[0.0, 5.808, 0.0], [-9.115, 0.0, 0.0], [3.635, -1.314, 45.858]], "species": ["Ga", "Ga", "Hf", "Hf", "Ga", "Ga", "Ga", "Ga", "Hf", "O", "Hf", "Ga", "Hf", "O", "O", "O", "O", "Ga", "Hf", "Ga", "O", "Ga", "Ga", "Ga", "O", "O", "O", "O", "O", "O", "Ga", "Ga", "Ga", "Ga", "Ga", "O", "Ga", "O", "O", "O", "O", "O", "O", "O", "O", "O", "O", "O", "Ga", "Ga", "Ga", "Ga", "Ga", "Ga", "O", "O", "O", "O", "O", "O", "Ga", "Ga", "Ga", "Ga", "Ga", "Ga", "O", "O", "O", "O", "O", "O", "O", "O", "O", "O", "O", "O", "Ga", "Ga", "Ga", "Ga", "Ga", "Ga", "O", "O", "O", "O", "O", "O", "Ga", "Ga", "Ga", "Ga", "Ga", "Ga", "O", "O", "O", "O", "O", "O", "O", "O", "O", "O", "O", "O", "Ga", "Ga", "Ga", "Ga", "Ga", "Ga", "O", "O", "O", "O", "O", "O", "Ga", "Ga", "Ga", "Ga", "O", "Ga", "Ga", "O", "O", "O", "O", "O", "O", "O", "O", "Ga", "Hf", "O", "Hf", "O", "Ga", "O", "O", "Ga", "Hf", "Ga", "Ga", "Hf", "Hf", "Ga", "Ga", "Ga", "Ga", "Hf", "Hf", "Ga", "Ga", "Hf", "Hf", "Ga", "Ga", "Ga", "Ga", "Hf", "Hf", "Ga", "Ga", "Hf", "Hf", "Ga", "Ga", "Ga", "Ga", "Hf", "Hf", "Ga", "Ga", "Hf", "Hf", "Ga", "Ga", "Ga", "Ga", "Hf", "Hf"], "cartesian_positions_angstrom": [[-3.876, 4.913, -16.193], [-8.527, 1.887, -16.14], [-2.219, 2.787, -15.569], [-6.753, 5.609, -15.416], [-4.525, 1.474, -14.826], [-9.062, 4.325, -14.698], [-6.976, 2.765, -14.386], [-2.335, 0.219, -14.349], [-4.578, 4.046, -13.627], [-6.2, 5.203, -13.362], [-0.137, 1.53, -13.08], [-1.806, 4.023, -13.087], [-5.983, 1.18, -12.46], [-7.88, 0.795, -11.692], [-1.565, 1.363, -11.314], [-4.469, 1.208, -11.097], [-4.504, 4.277, -11.058], [-8.94, 3.326, -11.001], [-3.082, 2.71, -11.006], [-6.327, 3.404, -10.931], [-1.611, 4.258, -10.947], [-7.637, 5.468, -10.098], [-1.486, 0.044, -10.018], [-4.556, 5.657, -9.811], [-9.087, 0.112, -9.027], [-6.154, 0.162, -9.016], [-9.114, 2.887, -9.01], [-2.981, 0.093, -8.966], [-3.052, 2.881, -8.957], [-6.06, 2.964, -8.952], [-7.6, 2.895, -7.919], [-1.485, 2.923, -7.892], [-4.582, 2.907, -7.847], [-9.104, 5.748, -7.055], [-6.114, 5.751, -7.051], [-4.554, 4.575, -7.108], [-3.013, 5.754, -7.017], [-1.508, 4.53, -7.034], [-7.609, 4.518, -7.044], [-1.512, 1.35, -6.912], [-7.602, 1.345, -6.898], [-4.555, 1.338, -6.9], [-3.036, 0.148, -5.075], [-0.003, 0.148, -5.081], [-6.073, 0.142, -5.086], [-3.038, 2.77, -4.931], [0.0, 2.77, -4.931], [-6.076, 2.77, -4.931], [-1.519, 1.561, -4.864], [-7.596, 1.561, -4.864], [-4.557, 1.561, -4.864], [-3.038, 4.38, -4.054], [0.0, 4.38, -4.054], [-6.076, 4.38, -4.054], [-1.519, 4.423, -3.02], [-7.596, 4.423, -3.02], [-4.557, 4.423, -3.02], [-1.519, 1.426, -2.931], [-7.596, 1.426, -2.931], [-4.557, 1.426, -2.931], [0.0, 1.469, -1.897], [-6.076, 1.469, -1.897], [-3.038, 1.469, -1.897], [-1.519, 4.288, -1.087], [-7.596, 4.288, -1.087], [-4.557, 4.288, -1.087], [0.0, 3.079, -1.02], [-6.076, 3.079, -1.02], [-3.038, 3.079, -1.02], [0.0, 5.69, -0.913], [-6.076, 5.69, -0.913], [-3.038, 5.69, -0.913], [-1.519, 4.504, 0.913], [-7.596, 4.504, 0.913], [-4.557, 4.504, 0.913], [-1.519, 1.308, 1.02], [-7.596, 1.308, 1.02], [-4.557, 1.308, 1.02], [0.0, 0.099, 1.087], [-6.076, 0.099, 1.087], [-3.038, 0.099, 1.087], [-1.519, 2.918, 1.897], [-7.596, 2.918, 1.897], [-4.557, 2.918, 1.897], [0.0, 2.961, 2.931], [-6.076, 2.961, 2.931], [-3.038, 2.961, 2.931], [0.0, 5.772, 3.02], [-6.076, 5.772, 3.02], [-3.038, 5.772, 3.02], [-7.596, 0.006, 4.054], [-4.557, 0.006, 4.054], [-1.519, 0.006, 4.054], [0.0, 2.826, 4.864], [-6.076, 2.826, 4.864], [-3.038, 2.826, 4.864], [-7.596, 1.616, 4.931], [-4.557, 1.616, 4.931], [-1.519, 1.616, 4.931], [-7.586, 4.236, 5.073], [-4.566, 4.236, 5.074], [-1.519, 4.233, 5.068], [-9.107, 3.048, 6.888], [-3.043, 3.047, 6.889], [-6.08, 3.038, 6.925], [-0.005, 5.64, 7.013], [-3.032, 5.638, 7.014], [-6.081, 5.635, 7.048], [-4.556, 4.439, 7.043], [-7.603, 4.437, 7.046], [-1.518, 4.433, 7.045], [-9.098, 1.458, 7.823], [-3.046, 1.457, 7.823], [-6.076, 1.452, 7.879], [-1.512, 1.561, 8.857], [-4.538, 1.451, 8.915], [-7.614, 1.457, 8.924], [-4.528, 4.309, 9.02], [-1.515, 4.312, 9.032], [-7.64, 4.315, 9.037], [-6.077, 4.21, 9.973], [-3.029, 4.416, 10.055], [-0.022, 4.436, 10.073], [-1.529, 1.476, 10.723], [-6.075, 2.617, 10.855], [-4.537, 1.43, 10.829], [-7.556, 1.368, 10.835], [-2.98, 0.237, 10.912], [-0.053, 0.267, 10.944], [-6.09, 5.773, 11.046], [-2.988, 2.831, 11.13], [-0.09, 2.9, 11.222], [-7.497, 1.428, 12.816], [-4.562, 1.367, 12.826], [-4.615, 4.246, 13.036], [-3.46, 2.85, 13.101], [-5.876, 5.675, 13.164], [-7.715, 4.557, 13.294], [-8.726, 2.83, 13.317], [-1.643, 2.287, 13.519], [-8.432, 5.537, 14.898], [-2.877, 5.598, 15.131], [-3.628, 2.764, 15.172], [-5.642, 2.782, 15.362], [-1.967, 1.469, 15.438], [-5.926, 5.378, 16.161], [-0.366, 3.666, 16.122], [-3.226, 4.385, 16.614], [-7.732, 1.571, 16.827], [-0.878, 0.046, 17.77], [-5.462, 3.059, 17.951], [-7.767, 4.444, 17.958], [-3.242, 1.46, 18.105], [-5.479, 0.056, 18.872], [-0.927, 2.916, 18.738], [-2.588, 4.985, 19.495], [-7.188, 2.11, 19.533], [-4.189, 2.899, 20.349], [-8.74, -0.031, 20.276], [-6.451, 4.433, 21.101], [-1.885, 1.507, 21.024], [-4.165, 0.057, 21.389], [-8.748, 2.986, 21.341], [-6.485, 1.459, 22.185], [-1.916, 4.363, 22.188], [-4.87, 3.579, 22.944], [-0.292, 0.69, 22.904], [-3.206, 1.477, 23.608], [-7.781, 4.374, 23.617], [-5.517, 0.101, 24.442], [-0.963, 2.994, 24.451], [-7.792, 1.549, 24.736], [-3.238, 4.451, 24.734], [-5.491, 2.935, 25.572], [-0.945, 0.031, 25.553], [-2.596, 2.141, 26.263], [-7.15, 5.034, 26.249], [-4.21, -0.01, 26.994], [-8.766, 2.911, 26.999], [-6.428, 1.514, 27.796], [-1.897, 4.458, 27.821], [-4.183, 2.982, 28.117], [-8.752, 0.096, 28.088], [-6.503, 4.324, 28.866], [-1.954, 1.539, 28.911]]}, "structure_relaxed_in_r2scan": {"lattice_angstrom": [[0.0, 5.808, 0.0], [-9.115, 0.0, 0.0], [3.519, -1.363, 45.771]], "species": ["Ga", "Ga", "Hf", "Hf", "Ga", "Ga", "Ga", "Ga", "Hf", "O", "Hf", "Ga", "Hf", "O", "O", "O", "O", "Ga", "Hf", "Ga", "O", "Ga", "Ga", "Ga", "O", "O", "O", "O", "O", "O", "Ga", "Ga", "Ga", "Ga", "Ga", "O", "Ga", "O", "O", "O", "O", "O", "O", "O", "O", "O", "O", "O", "Ga", "Ga", "Ga", "Ga", "Ga", "Ga", "O", "O", "O", "O", "O", "O", "Ga", "Ga", "Ga", "Ga", "Ga", "Ga", "O", "O", "O", "O", "O", "O", "O", "O", "O", "O", "O", "O", "Ga", "Ga", "Ga", "Ga", "Ga", "Ga", "O", "O", "O", "O", "O", "O", "Ga", "Ga", "Ga", "Ga", "Ga", "Ga", "O", "O", "O", "O", "O", "O", "O", "O", "O", "O", "O", "O", "Ga", "Ga", "Ga", "Ga", "Ga", "Ga", "O", "O", "O", "O", "O", "O", "Ga", "Ga", "Ga", "Ga", "O", "Ga", "Ga", "O", "O", "O", "O", "O", "O", "O", "O", "Ga", "Hf", "O", "Hf", "O", "Ga", "O", "O", "Ga", "Hf", "Ga", "Ga", "Hf", "Hf", "Ga", "Ga", "Ga", "Ga", "Hf", "Hf", "Ga", "Ga", "Hf", "Hf", "Ga", "Ga", "Ga", "Ga", "Hf", "Hf", "Ga", "Ga", "Hf", "Hf", "Ga", "Ga", "Ga", "Ga", "Hf", "Hf", "Ga", "Ga", "Hf", "Hf", "Ga", "Ga", "Ga", "Ga", "Hf", "Hf"], "cartesian_positions_angstrom": [[-3.832, 5.007, -16.18], [-8.484, 1.924, -16.156], [-2.192, 2.8, -15.624], [-6.704, 5.62, -15.399], [-4.441, 1.503, -14.726], [-9.017, 4.285, -14.801], [-6.921, 2.759, -14.406], [-2.248, 0.204, -14.366], [-4.524, 4.085, -13.624], [-6.114, 5.226, -13.325], [-0.088, 1.563, -13.127], [-1.715, 4.044, -13.08], [-6.053, 1.2, -12.433], [-7.947, 0.705, -11.739], [-1.55, 1.376, -11.267], [-4.496, 1.23, -11.07], [-4.545, 4.237, -11.073], [-8.953, 3.271, -10.95], [-3.083, 2.689, -11.067], [-6.374, 3.35, -10.815], [-1.601, 4.232, -10.884], [-7.64, 5.466, -10.094], [-1.496, 0.037, -10.008], [-4.563, 5.651, -9.858], [-9.094, 0.128, -8.996], [-6.124, 0.147, -8.966], [-9.103, 2.904, -8.947], [-3.006, 0.056, -8.944], [-3.06, 2.858, -8.949], [-6.069, 2.975, -8.85], [-7.608, 2.911, -7.853], [-1.51, 2.926, -7.906], [-4.557, 2.908, -7.832], [-9.112, 5.749, -7.056], [-6.099, 5.738, -7.046], [-4.544, 4.549, -7.004], [-3.02, 5.746, -7.014], [-1.513, 4.524, -6.999], [-7.616, 4.53, -6.966], [-1.519, 1.352, -6.886], [-7.605, 1.339, -6.855], [-4.545, 1.334, -6.857], [-3.031, 0.158, -5.036], [-0.013, 0.158, -5.042], [-6.075, 0.155, -5.044], [-3.038, 2.77, -4.931], [0.0, 2.77, -4.931], [-6.076, 2.77, -4.931], [-1.519, 1.561, -4.864], [-7.596, 1.561, -4.864], [-4.557, 1.561, -4.864], [-3.038, 4.38, -4.054], [0.0, 4.38, -4.054], [-6.076, 4.38, -4.054], [-1.519, 4.423, -3.02], [-7.596, 4.423, -3.02], [-4.557, 4.423, -3.02], [-1.519, 1.426, -2.931], [-7.596, 1.426, -2.931], [-4.557, 1.426, -2.931], [0.0, 1.469, -1.897], [-6.076, 1.469, -1.897], [-3.038, 1.469, -1.897], [-1.519, 4.288, -1.087], [-7.596, 4.288, -1.087], [-4.557, 4.288, -1.087], [0.0, 3.079, -1.02], [-6.076, 3.079, -1.02], [-3.038, 3.079, -1.02], [0.0, 5.69, -0.913], [-6.076, 5.69, -0.913], [-3.038, 5.69, -0.913], [-1.519, 4.504, 0.913], [-7.596, 4.504, 0.913], [-4.557, 4.504, 0.913], [-1.519, 1.308, 1.02], [-7.596, 1.308, 1.02], [-4.557, 1.308, 1.02], [0.0, 0.099, 1.087], [-6.076, 0.099, 1.087], [-3.038, 0.099, 1.087], [-1.519, 2.918, 1.897], [-7.596, 2.918, 1.897], [-4.557, 2.918, 1.897], [0.0, 2.961, 2.931], [-6.076, 2.961, 2.931], [-3.038, 2.961, 2.931], [0.0, 5.772, 3.02], [-6.076, 5.772, 3.02], [-3.038, 5.772, 3.02], [-7.596, 0.006, 4.054], [-4.557, 0.006, 4.054], [-1.519, 0.006, 4.054], [0.0, 2.826, 4.864], [-6.076, 2.826, 4.864], [-3.038, 2.826, 4.864], [-7.596, 1.616, 4.931], [-4.557, 1.616, 4.931], [-1.519, 1.616, 4.931], [-7.584, 4.225, 5.036], [-4.563, 4.226, 5.038], [-1.517, 4.222, 5.032], [-9.104, 3.047, 6.857], [-3.036, 3.046, 6.859], [-6.073, 3.04, 6.889], [0.001, 5.643, 6.948], [-3.022, 5.644, 6.954], [-6.072, 5.647, 6.991], [-4.548, 4.445, 7.045], [-7.592, 4.442, 7.049], [-1.512, 4.433, 7.049], [-9.095, 1.447, 7.81], [-3.036, 1.448, 7.819], [-6.07, 1.452, 7.88], [-1.504, 1.559, 8.824], [-4.528, 1.444, 8.878], [-7.612, 1.448, 8.881], [-4.517, 4.317, 8.984], [-1.504, 4.317, 8.993], [-7.624, 4.317, 8.996], [-6.063, 4.234, 9.976], [-3.018, 4.403, 10.048], [-0.007, 4.407, 10.063], [-1.509, 1.485, 10.718], [-6.066, 2.607, 10.762], [-4.537, 1.412, 10.829], [-7.567, 1.387, 10.832], [-2.961, 0.24, 10.849], [-0.051, 0.253, 10.881], [-6.087, 5.798, 10.991], [-2.966, 2.814, 11.065], [-0.045, 2.861, 11.156], [-7.477, 1.417, 12.754], [-4.561, 1.384, 12.768], [-4.582, 4.292, 12.838], [-3.472, 2.877, 13.089], [-5.868, 5.67, 13.187], [-7.72, 4.561, 13.225], [-8.68, 2.804, 13.392], [-1.614, 2.291, 13.432], [-8.475, 5.54, 14.822], [-3.0, 5.654, 15.041], [-3.625, 2.806, 15.08], [-5.747, 2.963, 15.303], [-2.013, 1.467, 15.367], [-5.911, 5.461, 16.113], [-0.388, 3.683, 16.077], [-3.243, 4.405, 16.544], [-7.758, 1.584, 16.696], [-0.922, 0.067, 17.622], [-5.495, 2.974, 17.787], [-7.77, 4.438, 17.908], [-3.264, 1.437, 18.058], [-5.518, 0.046, 18.823], [-0.961, 2.914, 18.663], [-2.59, 5.017, 19.409], [-7.212, 2.181, 19.444], [-4.232, 2.948, 20.208], [-8.78, 0.019, 20.151], [-6.514, 4.424, 21.008], [-1.948, 1.484, 20.92], [-4.214, 0.043, 21.34], [-8.808, 2.975, 21.271], [-6.516, 1.494, 22.117], [-1.935, 4.391, 22.131], [-4.897, 3.627, 22.854], [-0.307, 0.751, 22.815], [-3.244, 1.501, 23.518], [-7.828, 4.377, 23.517], [-5.522, 0.066, 24.328], [-0.971, 2.957, 24.347], [-7.798, 1.51, 24.675], [-3.256, 4.414, 24.673], [-5.523, 2.94, 25.495], [-0.987, 0.022, 25.461], [-2.602, 2.173, 26.192], [-7.194, 5.061, 26.144], [-4.211, 0.006, 26.9], [-8.782, 2.886, 26.931], [-6.472, 1.449, 27.659], [-1.963, 4.403, 27.721], [-4.234, 2.935, 28.068], [-8.812, 0.023, 28.0], [-6.558, 4.302, 28.757], [-1.965, 1.494, 28.853]]}}], "notes_on_the_results": {"notes": ["in cell 1 one or more of the contact's atoms have at least four O neighbours, as in their oxide, which the mixed layer's thickness can miss; the barrier is that of this reacted interface", "at electron barriers under 0.31 eV the Fermi level is inside r²SCAN's own conduction band, whose electrons may hold the barrier up", "in its cell the two crystals have mixed, so the interface isn't abrupt: the barrier there is that of the mixed layer found, and not of the contact's own crystal and face, and the interface energy includes the heat of that reaction, as far as this thin cell and short search let it go", "the search could add or remove atoms at the chemical potentials given, as if from a reservoir, and the interface energy includes what that gained; had the two crystals been their only source, with pure elements left over, the same cells would give 0.39 J/m², or less if those elements reacted in turn", "the valence edge is the highest level on the k-mesh, without spin–orbit coupling, so the gap and the hole barrier may be a little over this method's converged values"]}, "run_times": ["structure search with the learned potential PET-MAD (185 atoms): 617 s on 16 vCPUs (AMD EPYC).", "r²SCAN relaxation (185 atoms): 492 s on 16 vCPUs (Intel Xeon).", "r²SCAN single point (185 atoms): 702 s on 60 vCPUs (AMD EPYC)."]}